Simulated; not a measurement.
{"material": "amorphous La₅₀Nb₂₅Ta₂₅ oxide", "family": "optical oxide films and glasses", "design": {"base": "La", "second": "Nb", "second_percent": 25, "third": "Ta", "third_percent": 25, "fourth": null, "fourth_percent": 0}, "nominal_atomic_percent": {"La": 16.67, "Nb": 8.33, "O": 66.67, "Ta": 8.33}, "method": "One cell of this glass, which learned potentials quenched from the melt and DFT then relaxed. One cell's values scatter about the glass's. Springs kept the hot anions from pairing. So fast a quench leaves more disorder than a real glass has, and the composition may really crystallise or unmix. VASP then calculated the cells in r²SCAN+rVV10 at one k-point, without spin. A cell counts as relaxed if no force is over 0.15 eV/Å. A learned potential proposes how the ions follow a strain or a field, and directions in which it slides are pinned. That can leave one cell's modulus a fifth too high. The moduli are Voigt's averages, an upper bound. Neighbours are counted within 1.32 times the cation's usual distance to its three nearest anions, and their means are over the cations. The mean bond length averages each kind of bond's median. The formation energy is from the elements' crystals and molecules, whose runs had their own cutoff and k-meshes, with no correction. The electrons' responses are plain r²SCAN's. The spectrum is of independent electrons on a finer mesh, with the empty bands raised by HSE06's shift. Tauc's line is fitted where α is 30,000 to 200,000 per cm, and no gap is given where it ends well below the cells' lowest transitions. The index is at 633 nm, from ε∞ in a finite field, with that spectrum's dispersion.", "check_against_measurements": {"summary": "Against measurements on dense films and bulk glasses of oxides and oxynitrides, this method's mean error, and its root-mean-square error in a change, were: density 1% low and 5% (45 cases); Young's modulus 18% low and 21% (29 cases); index 1% high and 3% (34 cases); dielectric constant κ 3% low and 37% (76 cases); Tauc gap 13% low and 23% (31 cases, and 1 with no value). Over amorphous materials of all sorts, they were 1% high and 2% for 50 bond lengths, and 1% high and 13% for 53 coordination numbers. No formation energy or thermal conductivity was compared.", "properties": {"density": {"bar": "met", "least_change_taken_as_resolved": "12%"}, "Young's modulus": {"bar": "missed, with an error in a change of 21% (23% among films), against a bar of 11% and 64% for predicting no change", "least_change_taken_as_resolved": "26%"}, "refractive index": {"bar": "missed, with an error in a change of 4.1% among films, against a bar of 3.5% and 19% for predicting no change", "least_change_taken_as_resolved": "7%"}, "dielectric constant κ": {"bar": "missed, with an error in a change of 37% (45% among films), against a bar of 15% and 90% for predicting no change", "least_change_taken_as_resolved": "57%"}, "Tauc gap": {"bar": "missed, with an error in a change of 23%, against a bar of 9% and 39% for predicting no change", "least_change_taken_as_resolved": "26%"}, "mean bond length": {"bar": "missed, with an error in a change of 2.7% among films, against a bar of 2% and 22% for predicting no change", "least_change_taken_as_resolved": "4%"}, "mean coordination number": {"bar": "missed, with an error in a change of 13% (15% among films), against a bar of 10% and 69% for predicting no change", "least_change_taken_as_resolved": "17%"}}}, "known_limit": "In the comparison with measurements, five of nine films with much La or Zr had a calculated κ of 1.6 to 1.8 times the measured one, though two of LaLuO₃ had a third too little. So a rise in κ that comes from adding either may not be real.", "atoms_in_the_cell": {"La": 16, "Nb": 8, "O": 64, "Ta": 8}, "density_g_per_cm3": 6.181, "youngs_modulus_gpa": 71.577, "mean_coordination": 6.469, "mean_bond_length_angstrom": 2.272, "formation_energy_ev_per_atom": -3.393, "static_dielectric_constant": 19.669, "refractive_index": 2.048, "tauc_gap_ev": 4.94, "bulk_modulus_gpa": 77.253, "shear_modulus_gpa": 26.597, "electronic_dielectric_constant": 4.051, "hse06_gap_between_levels_at_gamma_ev": 4.892, "failures": [], "structure_from_the_learned_potential": {"cubic_cell_side_angstrom": 11.382, "positions_angstrom": {"La": [[6.92, 7.942, 6.512], [0.755, 7.839, 10.809], [4.041, 11.324, 4.554], [4.717, 8.918, 11.312], [10.958, 7.783, 3.667], [9.901, 4.456, 8.29], [1.613, 5.2, 2.018], [9.101, 6.315, 0.581], [6.973, 2.614, 6.442], [9.292, 10.471, 1.024], [2.507, 2.505, 7.691], [6.968, 1.572, 10.544], [0.592, 1.52, 3.98], [1.833, 10.895, 9.345], [6.059, 4.392, 2.105], [3.919, 5.787, 7.476]], "Nb": [[10.312, 0.725, 7.147], [8.678, 9.425, 9.191], [6.66, 1.129, 3.061], [7.038, 8.103, 2.483], [0.602, 4.657, 5.437], [8.921, 4.303, 4.019], [0.904, 3.371, 10.508], [5.324, 10.914, 8.381]], "O": [[9.489, 10.594, 7.886], [7.125, 3.457, 8.85], [0.023, 3.058, 5.981], [5.309, 11.331, 2.694], [3.637, 4.276, 9.251], [8.184, 0.185, 2.81], [6.809, 6.627, 1.278], [6.205, 0.992, 4.984], [5.102, 9.901, 6.657], [1.906, 1.857, 10.266], [11.196, 5.827, 6.682], [11.112, 8.403, 5.796], [6.897, 9.12, 8.636], [6.733, 9.424, 1.256], [8.806, 4.353, 5.86], [5.092, 6.512, 9.768], [8.082, 5.838, 3.48], [3.866, 4.832, 1.291], [11.157, 6.507, 9.186], [10.494, 0.402, 5.375], [8.223, 10.841, 10.301], [10.092, 2.807, 3.225], [6.49, 2.182, 1.41], [3.872, 0.691, 8.246], [8.829, 4.115, 1.469], [4.763, 7.861, 2.602], [8.301, 5.8, 9.786], [1.788, 3.817, 3.91], [9.194, 2.146, 7.52], [10.342, 3.445, 10.654], [1.986, 6.942, 3.654], [2.349, 4.609, 6.236], [2.211, 10.476, 6.788], [0.71, 3.777, 8.684], [6.901, 8.454, 4.33], [0.567, 0.998, 7.96], [4.699, 3.583, 6.34], [5.424, 10.961, 10.276], [2.108, 7.504, 7.227], [2.195, 0.168, 2.861], [2.781, 1.888, 5.357], [2.671, 10.081, 0.293], [4.696, 2.729, 3.474], [3.739, 9.283, 8.776], [0.395, 9.347, 2.118], [9.445, 8.496, 10.658], [0.558, 3.204, 1.171], [4.202, 5.393, 4.122], [3.081, 7.108, 11.239], [11.282, 6.644, 1.256], [1.839, 4.951, 10.984], [6.379, 5.814, 7.582], [6.643, 0.775, 8.097], [4.601, 7.377, 5.917], [11.151, 0.754, 1.802], [5.773, 4.427, 10.991], [7.419, 3.125, 3.882], [8.979, 1.431, 0.381], [3.211, 9.074, 4.775], [0.416, 9.048, 8.719], [0.188, 10.583, 11.095], [8.945, 8.23, 2.258], [10.884, 5.311, 3.954], [9.237, 7.926, 7.749]], "Ta": [[3.863, 5.355, 10.854], [10.047, 2.667, 1.254], [3.782, 7.351, 4.077], [3.229, 9.005, 6.856], [11.165, 7.71, 7.56], [6.624, 5.189, 9.387], [1.227, 10.798, 1.382], [3.657, 3.554, 4.717]]}}, "structure_relaxed_by_dft": {"cubic_cell_side_angstrom": 11.346, "positions_angstrom": {"La": [[6.928, 7.919, 6.489], [0.843, 7.807, 10.798], [4.015, 11.302, 4.548], [4.74, 8.931, 0.031], [10.987, 7.791, 3.638], [9.824, 4.425, 8.253], [1.661, 5.184, 2.014], [9.156, 6.264, 0.502], [6.954, 2.603, 6.412], [9.259, 10.433, 1.027], [2.49, 2.502, 7.671], [6.942, 1.571, 10.504], [0.569, 1.518, 3.982], [1.84, 10.872, 9.322], [6.047, 4.374, 2.087], [3.927, 5.755, 7.412]], "Nb": [[10.295, 0.726, 7.124], [8.658, 9.391, 9.18], [6.621, 1.112, 3.048], [7.079, 7.988, 2.48], [0.558, 4.636, 5.427], [8.843, 4.333, 3.992], [0.881, 3.392, 10.489], [5.307, 10.86, 8.36]], "O": [[9.516, 10.568, 7.917], [7.134, 3.443, 8.795], [0.003, 3.027, 5.988], [5.284, 11.26, 2.658], [3.591, 4.241, 9.194], [8.156, 0.179, 2.809], [6.843, 6.568, 1.2], [6.172, 0.963, 4.965], [5.073, 9.892, 6.617], [1.873, 1.865, 10.278], [11.146, 5.793, 6.696], [11.085, 8.35, 5.797], [6.863, 9.115, 8.611], [6.789, 9.348, 1.274], [8.774, 4.344, 5.846], [5.059, 6.466, 9.661], [7.893, 5.849, 3.536], [3.854, 4.744, 1.259], [11.127, 6.485, 9.205], [10.442, 0.374, 5.347], [8.191, 10.816, 10.281], [10.034, 2.803, 3.252], [6.464, 2.17, 1.394], [3.854, 0.688, 8.228], [8.8, 4.164, 1.579], [4.766, 7.797, 2.525], [8.279, 5.809, 9.706], [1.756, 3.798, 3.904], [9.161, 2.131, 7.523], [10.27, 3.559, 10.686], [2.001, 6.934, 3.633], [2.319, 4.592, 6.204], [2.177, 10.427, 6.723], [0.663, 3.738, 8.663], [6.817, 8.389, 4.3], [0.589, 0.991, 7.927], [4.671, 3.541, 6.326], [5.404, 10.945, 10.265], [2.094, 7.455, 7.217], [2.176, 0.194, 2.849], [2.748, 1.869, 5.341], [2.65, 10.033, 0.292], [4.666, 2.686, 3.459], [3.731, 9.258, 8.734], [0.33, 9.378, 2.072], [9.423, 8.477, 10.654], [0.563, 3.218, 1.189], [4.189, 5.37, 4.111], [3.134, 7.08, 11.248], [11.313, 6.631, 1.263], [1.836, 4.97, 10.929], [6.387, 5.773, 7.494], [6.61, 0.765, 8.041], [4.574, 7.375, 5.904], [11.095, 0.81, 1.792], [5.753, 4.397, 10.917], [7.379, 3.103, 3.866], [8.946, 1.467, 0.38], [3.219, 9.055, 4.731], [0.46, 9.011, 8.722], [0.184, 10.639, 11.03], [8.976, 8.152, 2.281], [10.799, 5.317, 3.947], [9.22, 7.909, 7.757]], "Ta": [[3.865, 5.316, 10.796], [10.016, 2.681, 1.284], [3.802, 7.341, 4.04], [3.22, 8.968, 6.829], [11.162, 7.671, 7.563], [6.606, 5.176, 9.317], [1.21, 10.82, 1.351], [3.629, 3.532, 4.699]]}}, "run_times": ["melt and quench on the learned potential PET-MAD-S 1.6 (with VASP's single points, to correct its pressure), 6 runs (96 atoms): 4,579 to 12,215 s each on 4 vCPUs (AMD EPYC, Intel Xeon).", "r²SCAN+rVV10 relaxation in VASP, 6 runs (96 atoms): 1,414 to 3,035 s each on 16 vCPUs (AMD EPYC, Intel Xeon).", "r²SCAN response to a field in VASP, 4 runs (96 atoms): 3,461 to 5,443 s each on 16 vCPUs (AMD EPYC, Intel Xeon).", "r²SCAN+rVV10 force constants in VASP, 4 runs (96 atoms): 636 to 1,487 s each on 16 vCPUs (AMD EPYC, Intel Xeon).", "r²SCAN+rVV10 elastic constants in VASP, 6 runs (96 atoms): 1,183 to 3,279 s each on 16 vCPUs (AMD EPYC, Intel Xeon).", "HSE06 levels in VASP, 4 runs (96 atoms): 460 to 683 s each on 16 vCPUs (AMD EPYC).", "r²SCAN optical spectrum in VASP, 4 runs (96 atoms): 1,153 to 1,601 s each on 16 vCPUs (AMD EPYC).", "r²SCAN response to a field in VASP (again, by damped steps, as the Born charges had missed their sum rule) (96 atoms): 5,849 s on 16 vCPUs (AMD EPYC)."]}